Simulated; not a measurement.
{"formula": "Tl5AmS4", "space_group": "C2/m", "property": "plasma frequency and Fermi velocity", "method": {"name": "r²SCAN+rVV10", "program": "The DFT code and BoltzTraP2 26.3.1", "known_error": "In our tests on 28 metals, its plasma frequencies missed the measured ones by 13% in the median and were mostly too high, most of all in the magnets Fe and FeSn, at 1.7 and 2.6 times the measured."}, "notes": ["BoltzTraP2 interpolated the bands from 557 irreducible k-points. The sums over the Fermi surface are at 300 K, without spin–orbit coupling. The plasma frequency is Drude's, unscreened. All electrons are taken to have one mean free path λ, which isn't calculated. Correlations that make electrons heavier are left out.", "In reality an actinide's 5f bands are much changed by spin–orbit coupling and by correlation, which are left out, so these figures are only a rough guide wherever those bands reach the Fermi level.", "These are the figures of the magnetic order that is given, and can change much with that order.", "The remaining notes are on the crystal's structure and ground state.", "Nearly all the compounds of Am from which the hull is built are copies of like elements' compounds, so a missing competing phase is likelier than usual.", "A partly filled 5f shell has several states in r²SCAN, and a calculation can end in one that is up to 0.1 eV per atom above the lowest, with another gap and another ranking of the magnetic orders. In our tests against measurement, r²SCAN bound trivalent americium too weakly, by about 0.8 eV for each Am atom, and tetravalent by 0.4. So it can make americium divalent where it really isn't.", "The ground state's moments on americium are the spins alone, without the orbital moments that spin–orbit coupling brings. In trivalent americium, the usual kind, the orbital moment cancels the spin, so americium may really have no moment.", "r²SCAN puts the filled 5f levels of americium too high and the empty ones too low, which can close a gap, and then makes its magnetic order unreliable.", "r²SCAN+rVV10 can give a metal moments that are too large, or that the real one lacks, and can choose the wrong order."], "caution": "Some of these results are doubtful; see the notes after them.", "structure": {"cell": {"a": 18.131, "b": 4.154, "c": 8.218, "beta": 112.41}, "sites": [["Tl", "2a", 0, 0, 0], ["Tl", "4i", 0.3036, 0, 0.1914], ["Tl", "4i", 0.3446, 0, 0.7104], ["Am", "2c", 0, 0, 0.5], ["S", "4i", 0.1612, 0, 0.5355], ["S", "4i", 0.4677, 0, 0.2568]], "relaxed_in": "r²SCAN+rVV10", "starting_structure": "a guess, made by putting other elements into another crystal's structure, with its cell estimated from like compounds, by learned potentials and a fit to DFT's volumes"}, "values": {"plasma_frequency_eV": 0.63, "rms_fermi_velocity_1e5_m_per_s": 1.44, "resistivity_times_mean_free_path_1e-16_ohm_m2": 196, "lowest_plasma_frequency_eV": 0.19, "highest_plasma_frequency_eV": 0.95, "resistivity_times_mean_free_path_along_best_axis_1e-16_ohm_m2": 94.0, "resistivity_times_mean_free_path_along_worst_axis_1e-16_ohm_m2": null, "spin_polarisation_of_current_percent": 100}, "ground_state": {"method": "r²SCAN+rVV10", "program": "dft", "energy_above_hull_meV_per_atom": 24, "magnetic_order": "ferromagnetic", "kind_of_order_is_decided_in_this_method": false}, "notes_on_the_results": {"notes": ["The plasma frequency is 0.95 eV along b, 0.48 along c and 0.19 normal to the bc plane, with a root mean square of 0.63.", "The resistivity times λ is 94.0 × 10⁻¹⁶ Ω m² along b, 245 along c and 1700 normal to the bc plane, with a harmonic mean of 196. A product of over 999 isn't given as a value, since it is only rough, and the k-mesh's noise can make it far too low.", "The mean plasma frequency is 0.63 eV for the majority spin and 0.00 eV for the minority spin, which add in squares. In these sums the two spins have 0.21 and 0.00 states per eV and atom. With one relaxation time, the current's spin polarisation is 100%, in favour of the majority spin.", "A plasma frequency under 0.2 eV may be mostly the k-mesh's noise.", "In this method it has few carriers, whose number rests on a slight overlap of the bands, so these figures are only rough.", "The remaining notes are on the crystal's structure and ground state.", "The magnetic order is undecided, since the lowest states are too close to rank with confidence.", "The ground state's bands, in r²SCAN+rVV10, touch or overlap only slightly, and that functional can close a real gap.", "Spin–orbit coupling takes the ground state's density of states at the Fermi level from 0.20 to 0.45 per eV per atom."]}, "run_times": {"this_property": ["r²SCAN+rVV10 single point with band energies, 5 runs (10 atoms, 392 k-points, spin-polarised): from 2.1 min (bands at 320 k-points) to 3.1 min (bands at 214 k-points) on 16 vCPUs (Intel Xeon), summing to 13 min.", "BoltzTraP2, band interpolation and Boltzmann transport, 3 runs (10 atoms, 5 bands): from 2 s (86 irreducible k-points) to 5 s (557 irreducible k-points) on 4 vCPUs (Intel Xeon), summing to 11 s.", "Together these used 3.5 vCPU-hours."]}}